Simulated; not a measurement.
{"formula": "In0.492Ga0.508P", "space_group": "F-43m", "property": "random alloy", "of": {"alloy": "In1-xGaxP", "x": 0.508}, "method": {"name": "r²SCAN+rVV10 on a special quasirandom cell of 130 atoms, at 0 K and without the entropy of mixing; the gap is HSE06's without spin–orbit coupling, self-consistent on one k-point, plus what a dense mesh adds in the end members, and with degenerate band edges averaged", "program": "The DFT code, and icet 4.0 for the arrangement", "known_error": "In our tests on 14 alloys of tetrahedral semiconductors, the gap (with spin–orbit coupling, where that was calculated) was on average 0.2 eV narrower than the measured one (mostly at low temperature); outside the nitrides the bowing was on average 0.1 eV off, and usually too small; and six alloys' interaction parameters lay on average 0.03 eV from those fitted to phase diagrams, usually above."}, "notes": ["A point with no name holds a band edge of an end member, and in the alloy may lie on a valley's slope.", "The gap with spin–orbit coupling is HSE06's, less the 0.03 eV that the coupling takes from the end members' gaps in r²SCAN+rVV10, in proportion.", "The distances are means over each shared site's 4 nearest atoms.", "Our list of phases has no other structure of this formula, so none was compared.", "Coordinates of k are in the reciprocal axes of the conventional cell."], "values": {"band_gap_eV": 1.98, "band_gap_with_spin_orbit_eV": 1.95, "gap_type": "direct", "valence_top_at": "Γ", "conduction_bottom_at": "Γ", "gaps_to_the_conduction_edge_at_other_points_eV": {"L": 2.29, "near k = (0.85, 0, 0)": 2.31, "near k = (0.39, 0.39, 0.39)": 2.36}, "bowing_at_this_x_eV": 0.7, "end_members_gaps_in_this_structure_eV": {"InP": 1.42, "GaP": 2.25}, "mixing_energy_meV_per_atom": 21.8, "interaction_parameter_eV_per_shared_site": 0.174, "formation_energy_eV_per_atom": -0.413, "density_g_per_cm3": 4.51, "volume_Å3_per_atom": 22.61, "volume_above_vegards_law_percent": -0.2, "mean_nearest_neighbour_distances_Å": {"In–P": 2.53, "Ga–P": 2.38}}, "measured": ["Measured on Ga0.508In0.492P (R3m): band gap 1.81 eV (film, 298 K, direct, spontaneously ordered (along [111]), PL peak energy, photoluminescence peak).", "Measured on Ga0.508In0.492P (alloy): band gap 1.81 eV (film, 298 K, direct, partially ordered, uncorrected PL peak energy, photoluminescence peak)."], "structure": {"cell": {"a": 5.655}, "sites": [[{"In": 0.492, "Ga": 0.508}, "4a", 0, 0, 0], ["P", "4c", 0.25, 0.25, 0.25]], "relaxed_in": "r²SCAN+rVV10", "starting_structure": "one between the relaxed InP and GaP, both begun in the structure of InP, which is a measured one from the Crystallography Open Database"}, "ground_state": {"method": "r²SCAN+rVV10", "program": "dft", "energy_above_hull_meV_per_atom": 22}, "notes_on_the_results": {"notes": ["The bowing is of the gap at Γ, which is 1.42 eV in InP and 2.87 in GaP.", "The structure is the supercell's average, in InP's symmetry, and the atoms lie up to 0.27 Å from its sites. A learned potential took the relaxation's first steps, and DFT finished it.", "The formation energy is relative to fcc In, α-Ga and black P (measured enthalpies start from red P or else from white P, which lies higher)."]}, "run_times": {"this_property": ["r²SCAN+rVV10 single point, 6 runs (2 atoms): from 2 s (9×9×9 k-mesh) to 16 s (520 k-points) on 4 vCPUs, summing to 41 s.", "r²SCAN+rVV10 relaxation, 2 runs (2 atoms, 6×6×6 k-mesh, 4 steps): 4 to 5 s each on 4 vCPUs.", "r²SCAN+rVV10 relaxation (130 atoms, 2×2×2 k-mesh, 4 steps): 13 min on 16 vCPUs (AMD EPYC).", "r²SCAN+rVV10 single point with band energies, 7 runs (2 atoms): from 2 s (6×6×6 k-mesh, bands at 45 k-points) to 9 s (65 k-points, bands at 5 k-points) on 4 vCPUs, summing to 29 s.", "r²SCAN+rVV10 single point with band energies (130 atoms, 1 k-point, bands at 16 k-points): 17 min on 16 vCPUs (AMD EPYC).", "The learned potential PET-MAD, relaxations of the shaken end members, with the choice of their supercell (130 atoms): 2.2 min on 4 vCPUs (AMD EPYC).", "HSE06 single point with band energies, 4 runs (2 atoms, bands at 5 k-points): from 7 s (6×6×6 k-mesh) to 34 s (7×7×7 k-mesh) on 16 vCPUs (AMD EPYC), summing to 81 s.", "icet and the learned potential PET-MAD, search for a special quasirandom structure, and its relaxation to start DFT from (130 atoms): 58 s on 4 vCPUs (AMD EPYC).", "r²SCAN+rVV10+SOC single point with band energies, 2 runs (2 atoms, 65 k-points, bands at 5 k-points): 17 to 19 s each on 4 vCPUs (Intel Xeon).", "HSE06 single point with unfolded bands (130 atoms, 1 k-point, bands at 5 k-points): 65 min on 32 vCPUs (AMD EPYC).", "Together these used 43 vCPU-hours.", "Its runs, timed or not, include those on its pure end members."]}}